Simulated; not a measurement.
{"formula": "Hf3ZrAs4", "space_group": "P3m1", "property": "orbital make-up of the electronic states", "method": {"name": "r²SCAN, with Löwdin's projections of the states", "program": "our DFT code", "known_error": "In our tests on 61 crystals, our DFT code and VASP agreed within 0.05 eV on a centre and 1 point on a share nine times in ten, but another choice of orbitals often changes a share by 10 to 60% of itself, and typically moves a centre by 0.1 eV, or by 0.3 for an early metal's d and 0.7 for a metal's p."}, "notes": ["Our DFT code projects the states on free atoms' orbitals, made orthogonal by Löwdin's method, and our own script averages over energy, so counts and shares are approximate.", "A shell's centre is the mean energy of the middle 80% of its filled states, over all its element's atoms, and its marks are the means around their 10% and 90% points. Its count includes its share of the bonds, so a formally empty shell has one too.", "Energies are from the Fermi level, and states are counted down to −17 eV. A shell may have gaps between its marks, so its centre is a mean and needn't be a level. Weight in a distant band can pull a mark far out, and the centre too.", "Densities of states are of both spins, and are converged to about 5%, except beside narrow peaks and in dips. Those at the Fermi level are averaged over about 0.1 eV, so beside a steep edge they take in its tail.", "The rest of the states lies in shells that aren't named, such as most elements' outer s, or in no orbital, as between the atoms. Most metals' empty p shells aren't projected on, so their neighbours' counts and shares take in part of that weight.", "These states are calculated without spin–orbit coupling, which would split Hf 5d."], "values": {"filled_shells": {"Hf 5d": {"electrons_per_atom": 3.1, "centre_eV": null, "lower_mark_eV": null, "upper_mark_eV": -0.6}, "Zr 4d": {"electrons_per_atom": 3.1, "centre_eV": -3.12, "lower_mark_eV": null, "upper_mark_eV": -0.5}, "As 4s": {"electrons_per_atom": 1.5, "centre_eV": -12.07, "lower_mark_eV": -13.1, "upper_mark_eV": -10.3}, "As 4p": {"electrons_per_atom": 3.8, "centre_eV": -4.14, "lower_mark_eV": -6.0, "upper_mark_eV": -2.5}}, "states_at_the_fermi_level_per_eV_per_atom": 0.3, "mean_states_per_eV_per_atom_in_ranges_from_the_fermi_level": {"−1.5 to 0 eV": 0.31, "−0.3 to 0 eV": 0.25, "0 to 0.3 eV": 0.32, "0 to 1.5 eV": 0.58}, "shares_at_the_fermi_level_percent": {"Hf 5d": 62, "Zr 4d": 25, "As 4p": 7, "As 4s": 1, "the rest": 5}, "states_at_the_fermi_level_per_eV_per_atom_of_its_element": {"Hf 5d": 0.5, "Zr 4d": 0.62, "As 4s": 0.004, "As 4p": 0.045}}, "structure": {"cell": {"a": 3.803, "c": 12.74}, "sites": [["Hf", "1a", 0, 0, 0], ["Hf", "1a", 0, 0, 0.2643], ["Hf", "1b", "1/3", "2/3", 0.498], ["Zr", "1b", "1/3", "2/3", 0.7654], ["As", "1a", 0, 0, 0.629], ["As", "1b", "1/3", "2/3", 0.1326], ["As", "1c", "2/3", "1/3", 0.3811], ["As", "1c", "2/3", "1/3", 0.8849]], "relaxed_in": "r²SCAN", "starting_structure": "a calculated one from the Open Quantum Materials Database"}, "ground_state": {"method": "r²SCAN", "program": "our DFT code", "energy_above_hull_meV_per_atom": 0, "magnetic_order": "none"}, "notes_on_the_results": {"notes": ["Part of Hf 5d lies far down, among the s bands, which pull its lower mark down to −9.3 eV, and can pull its centre too, which comes out at −3.52 eV, so neither is given as a value.", "Part of Zr 4d lies far down, among the s bands, which pull its lower mark down to −8.1 eV, so that isn't given as a value.", "Within 1.5 eV of the Fermi level the density of states, per eV and atom and averaged over about 0.1 eV, is highest (0.91) at +1.30 eV. Within 1.5 eV of the Fermi level it is lowest (0.19) at the lower end of that range."]}, "run_times": {"this_property": ["Our DFT code, r²SCAN single point with density of states (8 atoms, 363 k-points, 2,400-point k-mesh for the density of states): 34 s on 16 vCPUs (AMD EPYC)."]}}